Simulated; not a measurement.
{"material": "AlN with Li on 4.17% of the cation sites and P on 4.17% of the cation sites, stress-free", "series": ["AlN with 2 Li on cation sites and 2 X on cation sites, in a cell of 48 formula units, stress-free: the element X changes", "AlN with n Li on cation sites and n P on cation sites, in a cell of 48 formula units, stress-free: the number n changes"], "method": "Plane-wave PAW DFT in our DFT code, with static nuclei, in a neutral periodic cell of 48 formula units, Al44Li2P2N48. Structures were searched with the learned potential PET-MAD, which also proposed the steps, and relaxed on r²SCAN+rVV10's forces at the k-point (¼, ¼, ¼). Values in r²SCAN, PBEsol and LDA are each relaxed again in that functional, on its own lattice, and HSE06's are single points on the r²SCAN+rVV10 structures. Energies, gaps and charges are taken on four k-points that include Γ, after a search for lower electronic states, which also tries spin in the main method, and in the others if the gap is narrow. A gap is between the last filled and the first empty level there, a defect's included. The smooth cutoff is centred at 570 eV, or 510 eV in HSE06. The cell's size and c/a are free, and it keeps its hexagonal shape. The cations are in one fixed quasi-random arrangement. Coordinations are Hoppe's effective ones, with their weighted bond lengths. The dopants' and vacancies' sites aren't searched again in the reversed state, so it can differ in energy. Uniform reversal is a climbing elastic band on which the columns of atoms along c are held in step. The atoms are otherwise free. A barrier is its top over the starting state. That top wasn't tested for a second unstable direction, so a lower way may lie beside it. The polarisation is half the charge that a reversal moves along c, by Berry phases. Those phases, and the images' and the reversed state's energies, are at (¼, ¼, ¼). The steepest slope is the field along c at which the band's own path would run downhill throughout. Nothing is relaxed in a field, so it only estimates the intrinsic coercive field. Real films switch by nuclei and moving walls, at lower fields. The free path holds no atoms, and its barrier depends on the cell's size. It was searched with PET-MAD, on which its way between the saddles rests. The other methods have only the saddle that is highest in the main one.", "known_errors": ["The checks against measurements give mean differences, for r²SCAN+rVV10 unless another method is named. Our marks were set beforehand. A value's is in brackets, and changes between compositions or stresses have to be within 50% of their size, with 80% going the right way.", "The polarisation, against the remanent one of AlScN, AlBN, AlYN, AlGdN, GaScN and ZnMgO films: 7% off on 15 values (mark 10%); the changes are 37% off; 6 of 6 go the right way. This met our marks.", "The steepest slope of a uniform reversal's energy against its polarisation, in stress-free cells, against alloy films' coercive fields: 4.0 times as large on 9 values (mark 50%). This missed our marks. In clamped AlScN it's 6 times. Films switch by nuclei and moving walls.", "That slope's relative changes, against those of coercive fields: the changes are 39% off; 12 of 14 go the right way. This met our marks.", "Barriers have no measured values. Other dopants weren't checked, nor the effects of vacancies.", "VASP's r²SCAN+rVV10 differs by 1% on 6 barriers (of 228 meV per formula unit on average).", "In undoped crystals, on 24 barriers (of 409 meV per formula unit on average), the differences from the RPA are 3% for r²SCAN+rVV10, 4% for r²SCAN, 8% for PBEsol, 4% for LDA and 2% for HSE06.", "The free path is searched twice, the second time harder, and the lower sound one is kept. ", "Our DFT code warns that the Berry phases' mesh is coarse, but 2×2×4 k-points changed 7 polarisations by 0.2% at most.", "Another quasi-random arrangement of the dopants changed 12 uniform barriers by 4% on average, and 19 meV per formula unit at most."], "starting_state": {"r²SCAN+rVV10": {"a_A": 3.098, "c_A": 4.965, "c_over_a": 1.603, "mean_u": 0.3817, "least_and_most_buckling_of_a_column_A": [0.46, 0.72], "volume_per_cation_site_A3": 20.64, "by_element": {"Al": {"coordination": 3.9, "bond_A": 1.882, "bader_charge_e": 2.5}, "Li": {"coordination": 3.9, "bond_A": 2.022, "bader_charge_e": 0.87}, "P": {"coordination": 4.0, "bond_A": 1.685, "bader_charge_e": 3.48}, "N": {"coordination": 3.8, "bond_A": 1.87, "bader_charge_e": -2.47}}}, "gap_eV": {"r²SCAN+rVV10": 3.77, "HSE06": 4.56}}, "uniform_reversal": {"by the layered hexagonal structure": {"motion": "Each buckled layer flattens, and buckles the other way.", "barrier_meV_per_formula_unit": {"r²SCAN+rVV10": 224.7, "r²SCAN": 234.1, "PBEsol": 190.5, "LDA": 188.0, "HSE06": 222.8}, "polarisation_uC_per_cm2": {"r²SCAN+rVV10": 135.9, "r²SCAN": 135.7, "PBEsol": 134.7, "LDA": 136.9}, "steepest_slope_as_a_field_there_and_back_MV_per_cm": {"r²SCAN+rVV10": [30.7, 30.6], "r²SCAN": [31.6, 31.4], "PBEsol": [26.6, 26.4], "LDA": [26.9, 26.6]}, "reversed_state's_energy_meV_per_formula_unit": {"r²SCAN+rVV10": 3.8, "r²SCAN": 3.9, "PBEsol": 3.5, "LDA": 3.4}, "r²SCAN+rVV10": {"anions'_mean_travel_against_the_cations_A": 1.175, "effective_charge_of_an_anion_over_that_travel_e": -2.98, "images": {"charge_switched_uC_per_cm2": [0.0, 8.4, 21.7, 41.6, 69.8, 106.7, 139.4, 165.0, 201.7, 230.2, 250.3, 263.5, 271.9], "energy_meV_per_formula_unit": [0.0, 17.7, 69.2, 139.9, 202.1, 225.0, 221.0, 223.1, 202.8, 143.5, 73.2, 21.9, 3.8], "largest_force_left_eV_per_A": 0.07}}, "top": {"r²SCAN+rVV10": {"a_A": 3.264, "c_A": 4.206, "c_over_a": 1.289, "mean_u": 0.4765, "least_and_most_buckling_of_a_column_A": [0.08, 0.12], "volume_per_cation_site_A3": 19.4, "by_element": {"Al": {"coordination": 4.4, "bond_A": 1.927, "bader_charge_e": 2.52}, "Li": {"coordination": 4.4, "bond_A": 2.019, "bader_charge_e": 0.87}, "P": {"coordination": 4.0, "bond_A": 1.719, "bader_charge_e": 3.36}, "N": {"coordination": 4.3, "bond_A": 1.914, "bader_charge_e": -2.49}}}, "gap_eV": {"r²SCAN+rVV10": 2.9, "HSE06": 3.65}}}}, "lowest_free_path_found": {"search": "PET-MAD relaxed 10 paths, towards 1 reversed state. The one that was kept, by its r²SCAN+rVV10 top, began as the route by the layered hexagonal structure, taken by single columns. It has 22 high summits in PET-MAD, of which r²SCAN+rVV10 refined 1.", "barrier_meV_per_formula_unit": {"r²SCAN+rVV10": 86.2, "r²SCAN": 83.5, "PBEsol": 82.0, "LDA": 84.5, "HSE06": 84.4}, "r²SCAN+rVV10": {"barrier_eV_per_cell": 4.14, "barrier_over_the_lowest_uniform_one": 0.38, "columns_at_the_top": {"under a fifth of the way": 4, "on their way": 1, "over four fifths of the way": 19}}, "top": {"r²SCAN+rVV10": {"a_A": 3.104, "c_A": 5.025, "c_over_a": 1.619, "mean_u": 0.5738, "least_and_most_buckling_of_a_column_A": [-0.64, 0.75], "volume_per_cation_site_A3": 20.96, "by_element": {"Al": {"coordination": 3.9, "bond_A": 1.881, "bader_charge_e": 2.5}, "Li": {"coordination": 3.8, "bond_A": 2.001, "bader_charge_e": 0.87}, "P": {"coordination": 3.6, "bond_A": 1.686, "bader_charge_e": 3.35}, "N": {"coordination": 3.8, "bond_A": 1.871, "bader_charge_e": -2.47}}}, "gap_eV": {"r²SCAN+rVV10": 3.39, "HSE06": 4.21}}}, "changes": {"from": "AlN, stress-free", "the barrier to uniform reversal by the layered hexagonal structure, in meV per formula unit": {"r²SCAN+rVV10": -1.5, "r²SCAN": -0.7, "PBEsol": -4.0, "LDA": -6.1, "HSE06": -0.8, "methods_agree_on_the_sign": "too close to tell"}, "the barrier on the lowest free path found, in meV per formula unit": {"r²SCAN+rVV10": -8.8, "r²SCAN": -7.9, "PBEsol": -10.5, "LDA": -11.5, "HSE06": -7.6, "methods_agree_on_the_sign": "yes"}, "the polarisation that reverses by the layered hexagonal structure, in μC/cm²": {"r²SCAN+rVV10": 0.9, "r²SCAN": 1.0, "PBEsol": 0.9, "LDA": 0.9, "methods_agree_on_the_sign": "yes"}}, "r²SCAN+rVV10_structure_at_the_top_by_the_layered_hexagonal_structure": {"cell_A": [[9.791, 0.0, 0.0], [0.0, 11.306, 0.0], [0.0, 0.0, 8.412]], "fractional_positions": {"Al": "0.0031 0.9993 0.9776; 0.1696 0.2477 0.9783; 0.9998 0.1676 0.2263; 0.1721 0.4169 0.2194; 0.0000 0.9998 0.4755; 0.1708 0.2488 0.4743; 0.0000 0.1675 0.7264; 0.1630 0.4142 0.7310; 0.0002 0.4988 0.9796; 0.1661 0.7534 0.9792; 0.0004 0.6640 0.2253; 0.1716 0.9196 0.2401; 0.9991 0.5016 0.4731; 0.1631 0.7484 0.4740; 0.0008 0.6654 0.7278; 0.1685 0.9182 0.7137; 0.3326 0.9998 0.9691; 0.4981 0.2514 0.9641; 0.3376 0.1643 0.2375; 0.4935 0.4187 0.2132; 0.4972 0.2529 0.4903; 0.3346 0.1630 0.7162; 0.3378 0.4976 0.9550; 0.5018 0.7519 0.9705; 0.3339 0.6595 0.2170; 0.4983 0.9206 0.2374; 0.5024 0.7469 0.4801; 0.3312 0.6703 0.7343; 0.4973 0.9191 0.7154; 0.6637 0.9999 0.9768; 0.8328 0.2488 0.9772; 0.6634 0.1693 0.2259; 0.8323 0.4179 0.2247; 0.6655 0.0001 0.4762; 0.8320 0.2495 0.4757; 0.6658 0.1666 0.7273; 0.8346 0.4164 0.7280; 0.6643 0.4991 0.9580; 0.8326 0.7510 0.9714; 0.8301 0.9203 0.2249; 0.6625 0.4994 0.4934; 0.8336 0.7525 0.4805; 0.6684 0.6679 0.7288; 0.8336 0.9199 0.7288", "Li": "0.3337 0.0000 0.4820; 0.5032 0.4140 0.7384", "P": "0.3360 0.5004 0.4963; 0.6664 0.6637 0.2259", "N": "0.0000 0.9993 0.2154; 0.1667 0.2522 0.2184; 0.9998 0.1689 0.4629; 0.1859 0.4288 0.4648; 0.9978 0.0016 0.7143; 0.1643 0.2517 0.7104; 0.0009 0.1671 0.9664; 0.1674 0.4176 0.9620; 0.0024 0.4976 0.2190; 0.1699 0.7479 0.2185; 0.9956 0.6665 0.4598; 0.1579 0.9101 0.4687; 0.0001 0.4995 0.7101; 0.1659 0.7469 0.7113; 0.9989 0.6664 0.9698; 0.1635 0.9142 0.9608; 0.3347 0.9988 0.2033; 0.5013 0.2540 0.2136; 0.3348 0.1751 0.4669; 0.4834 0.4307 0.4571; 0.3331 0.9979 0.7291; 0.5014 0.2445 0.7170; 0.3324 0.1686 0.9627; 0.5015 0.4192 0.9756; 0.3308 0.5002 0.2142; 0.5150 0.7372 0.2157; 0.3359 0.6490 0.4620; 0.5086 0.9069 0.4650; 0.3246 0.5054 0.7078; 0.5015 0.7456 0.7132; 0.3345 0.6672 0.9650; 0.5026 0.9128 0.9638; 0.6650 0.0018 0.2151; 0.8320 0.2521 0.2141; 0.6658 0.1685 0.4642; 0.8293 0.4177 0.4606; 0.6682 0.9992 0.7143; 0.8338 0.2515 0.7152; 0.6675 0.1661 0.9654; 0.8332 0.4179 0.9686; 0.6668 0.5162 0.2129; 0.8157 0.7406 0.2134; 0.6687 0.6643 0.4500; 0.8328 0.9156 0.4600; 0.6766 0.5074 0.7175; 0.8328 0.7508 0.7164; 0.6669 0.6671 0.9769; 0.8335 0.9156 0.9699"}}, "run_times": ["one route's r²SCAN+rVV10 relaxations and elastic bands in our DFT code, with starts and steps from PET-MAD (96 atoms): 836 s on 8 vCPUs (AMD EPYC 9755).", "a search for paths with PET-MAD, and its r²SCAN+rVV10 saddles in our DFT code, 2 runs (96 atoms): 3,051 to 7,450 s each on 16 vCPUs (AMD EPYC 9755).", "r²SCAN+rVV10 single points in our DFT code, with a search for lower electronic states and Bader charges (96 atoms): 367 s on 8 vCPUs (AMD EPYC 9755).", "the phases, bands and saddle relaxed again in r²SCAN, in our DFT code, with steps from PET-MAD (96 atoms): 371 s on 8 vCPUs (AMD EPYC 9755).", "r²SCAN single points in our DFT code, with a search for lower electronic states (96 atoms): 87 s on 8 vCPUs (AMD EPYC 9755).", "the phases, bands and saddle relaxed again in PBEsol, in our DFT code, with steps from PET-MAD (96 atoms): 340 s on 8 vCPUs (AMD EPYC 9755).", "PBEsol single points in our DFT code, with a search for lower electronic states (96 atoms): 57 s on 8 vCPUs (AMD EPYC 9755).", "the phases, bands and saddle relaxed again in LDA, in our DFT code, with steps from PET-MAD (96 atoms): 269 s on 8 vCPUs (AMD EPYC 9755).", "LDA single points in our DFT code, with a search for lower electronic states (96 atoms): 49 s on 8 vCPUs (AMD EPYC 9755).", "HSE06 single points in our DFT code, with a search for lower electronic states (96 atoms): 40 s on one H100.", "r²SCAN+rVV10 single points in our DFT code, with a search for lower electronic states and Berry phases (96 atoms): 160 s on 8 vCPUs (AMD EPYC 9755).", "r²SCAN single points in our DFT code, with a search for lower electronic states and Berry phases (96 atoms): 135 s on 8 vCPUs (AMD EPYC 9755).", "PBEsol single points in our DFT code, with a search for lower electronic states and Berry phases (96 atoms): 78 s on 8 vCPUs (AMD EPYC 9755).", "LDA single points in our DFT code, with a search for lower electronic states and Berry phases (96 atoms): 74 s on 8 vCPUs (AMD EPYC 9755)."]}